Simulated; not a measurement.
{"formula": "Na3Np2TiS6", "space_group": "C2/m", "property": "relaxed structure and formation energy", "method": {"name": "r²SCAN", "program": "dft", "known_error": "On compounds of Pa to Cm in our tests, with or without rVV10, it missed over 50 measured formation enthalpies by 0.07 to 0.08 eV per atom and 147 volumes by 2.2% on average."}, "notes": ["A learned potential took the relaxation's first steps, and DFT finished it. No distortion of lower symmetry was looked for, except any that an order of spins or orbitals brings, so the crystal may be unstable against one.", "The values with spin–orbit coupling rest on a further run, with no atom moved and the spins started along c. All the others leave it out. With Pa to Cm we haven't tested the coupling's effect on the formation energy against measurement, and it can differ much between functionals and between programs.", "The hull is built from a list of measured and predicted phases of these elements, in the same method. Most of those were relaxed by a learned potential and then loosely by DFT, which in a few left the potential's cell as it was.", "In our tests the cohesive energies of 22 transition metals missed by 0.4 eV per atom on average, and a compound carries its elements' errors in proportion.", "In our tests the cohesive energies of Th to Cm missed by up to 1 eV per atom.", "A label such as Na1 counts that element's sites, in the structure's order.", "The formation energy is relative to bcc Na, α-Np, ω-Ti (lower in r²SCAN than its usual form) and orthorhombic S₈.", "Our list of phases has no other structure of this formula, so none was compared.", "A partly filled 5f shell has several states in r²SCAN, and a calculation can end in one that is up to 0.1 eV per atom above the lowest, with another gap and another ranking of the magnetic orders.", "The moments on neptunium are the spins alone, without the orbital moment, which opposes the spin and is usually as large or larger. The real moments on neptunium, and their order, may be quite different, or they may vanish.", "Neptunium has no stable isotope, so this crystal is radioactive.", "r²SCAN can choose the wrong magnetic order, or give one to a crystal that really has none."], "caution": "Some of these results are doubtful; see the notes after them.", "structure": {"cell": {"a": 6.8, "b": 11.839, "c": 7.026, "beta": 109.16}, "sites": [["Na", "2a", 0, 0, 0], ["Na", "4g", 0, 0.3336, 0], ["Np", "4h", 0, 0.1651, 0.5], ["Ti", "2d", 0, 0.5, 0.5], ["S", "4i", 0.263, 0, 0.7257], ["S", "8j", 0.2289, 0.3452, 0.7253]], "relaxed_in": "r²SCAN", "before_relaxation": {"source": "a calculated one from the Alexandria database", "space_group": "C2/m", "cell": {"a": 6.68, "b": 11.579, "c": 7.067, "beta": 108.43}, "sites": [["Na", "2a", 0, 0, 0], ["Na", "4g", 0, 0.3322, 0], ["Np", "4h", 0, 0.1666, 0.5], ["Ti", "2d", 0, 0.5, 0.5], ["S", "4i", 0.2592, 0, 0.7212], ["S", "8j", 0.2319, 0.3424, 0.7229]]}}, "values": {"formation_energy_eV_per_atom": -1.789, "energy_above_hull_meV_per_atom": 29, "cohesive_energy_eV_per_atom": 4.65, "band_gap_eV": 0.07, "gap_is_direct": false, "least_direct_gap_eV": 0.24, "density_g_per_cm3": 4.87, "volume_Å3_per_atom": 22.26, "magnetic_order": "ferromagnetic", "kind_of_order_is_decided_in_this_method": false, "net_moment_μB_per_formula_unit": 9.0, "formation_energy_with_spin_orbit_eV_per_atom": -1.761, "band_gap_with_spin_orbit_eV": 0.0, "dimensions_of_bonding": 3, "is_polar": false, "nearest_neighbours_Å": {"Ti–S": 2.58, "Np–S": 2.77, "Na–S": 2.85}, "neighbours": {"Na1": "6 S (4 at 2.85 and 2 at 3.03 Å) [NaS₆ octahedron, angles 80 to 100°]", "Na2": "6 S (2 at 2.85, 2 at 2.86 and 2 at 3.04 Å) [NaS₆ octahedron, angles 80 to 96°]", "Np": "6 S (2 at 2.77 and 4 at 2.80 Å) [NpS₆ octahedron, angles 81 to 95°]", "Ti": "6 S (4 at 2.58 and 2 at 2.61 Å) [TiS₆ octahedron]", "S1": "1 Ti at 2.61 Å, 2 Np at 2.77 Å and 3 Na (2 at 2.86 and 1 at 3.03 Å)", "S2": "1 Ti at 2.58 Å, 2 Np at 2.80 Å and 3 Na (2 at 2.85 and 1 at 3.04 Å)"}, "shortest_distances_of_other_pairs_Å": {"Np–Np": 3.91, "Np–Ti": 3.92, "Na–Na": 3.93}, "lowest_mixture_of_other_formulas": [{"formula": "NaNpS2", "space_group": "R-3m", "share_of_atoms": 0.667, "formation_energy_eV_per_atom": -1.927, "structure_is_from": "OQMD"}, {"formula": "NaTiS2", "space_group": "R-3m", "share_of_atoms": 0.333, "formation_energy_eV_per_atom": -1.597, "structure_is_from": "the Materials Project"}], "energy_above_that_mixture_meV_per_atom": 29}, "notes_on_the_results": {"notes": ["Through its 6 S, each Na shares edges with 6 Na, 4 Np and 2 Ti, and corners with 4 Np and 2 Ti. Through its 6 S, Np shares edges with 6 Na, 3 Np and 3 Ti, and corners with 6 Na. Through its 6 S, Ti shares edges with 6 Na and 6 Np, and corners with 6 Na.", "The magnetic order is undecided, since an order that lay near or below parallel spins in rougher runs has no final run on this structure.", "The gap depends on the magnetic order: on the k-points of the final runs in r²SCAN, an order with opposed spins at +16.8 meV per Np or Ti atom has a gap of about 0.4 eV, where the given order has none.", "A distortion to a lower symmetry strains the crystal by up to 0.5% and shifts atoms by up to 0.04 Å, which is averaged out in the structure that is given. Before that averaging, Ti has 6 S (2 at 2.54, 2 at 2.61 and 2 at 2.62 Å); Np has 6 S (2 at 2.77, 2 at 2.78 and 2 at 2.82 Å).", "The band gap is indirect, from Γ to the zone-boundary point k = (0, 1, 0). Both edges of the gap belong to the majority spin. The least direct gap within one spin lies at the zone-boundary point k = (0, 1, 0). r²SCAN puts the filled 5f levels of neptunium too high and the empty ones too low, so the real gap may be much wider than r²SCAN's. Here k is in the reciprocal axes of the conventional cell.", "With spin–orbit coupling it has no gap, as the valence and conduction bands, of both spins together, overlap by at least 0.05 eV."]}, "run_times": {"relaxation_and_ground_state": ["The learned potential PET-OMat, first guess at the structure, which DFT may not use (12 atoms): 8 s on 4 vCPUs (AMD EPYC).", "r²SCAN single point (12 atoms, 36 k-points, spin-polarised): 1.8 min on 4 vCPUs (Intel Xeon).", "r²SCAN single point, 22 runs (spin-polarised): from 16 s (12 atoms, 192 k-points, light settings) to 12 min (24 atoms, 210 k-points) on 16 vCPUs, summing to 72 min.", "r²SCAN relaxation, 2 runs (spin-polarised): 6.7 min (12 atoms, 160 k-points, 7 steps) and 56 min (24 atoms, 210 k-points, 5 steps) on 16 vCPUs (Intel Xeon).", "r²SCAN relaxation (24 atoms, 50 k-points, spin-polarised, 9 steps): 35 min on 32 vCPUs (Intel Xeon).", "r²SCAN relaxation, with its SCF unconverged (24 atoms, 50 k-points, spin-polarised): 4.7 min on 16 vCPUs (Intel Xeon).", "r²SCAN single point with band energies, 3 runs (12 atoms, spin-polarised): from 1.9 min (120 k-points, bands at 13 k-points) to 8.9 min (384 k-points, bands at 474 k-points) on 16 vCPUs, summing to 14 min.", "r²SCAN+SOC single point with band energies (12 atoms, 120 k-points, bands at 13 k-points): 15 min on 16 vCPUs (Intel Xeon).", "Together these used 64 vCPU-hours."]}}